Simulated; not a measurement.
{"fragment": "NiO(tmeda)", "formula": "NiC6H16N2O", "abbreviations": {"tmeda": "tetramethylethylenediamine, C6H16N2"}, "face": "Ni(111)", "about": "Part of a network of reactions for the thermal atomic layer deposition of Ni on itself. The slab was cut from the crystal at rev-vdW-DF2's lattice (a = 3.497 Å), and is 6.1 Å thick, with its lowest 50% of atoms held. It's a magnet in rev-vdW-DF2, with up to 0.7 μB on an atom, and the learned potentials that proposed its structures take no spin. In rev-vdW-DF2's tests of this slab with Cl, CO and an adatom, a finer k-mesh than the energies' moved an energy of adsorption by up to 0.01 eV (0.8%), a wider cell (where the site was the same) by 0.007 eV (0.4%), and more held layers by 0.01 eV (0.6%), where the percentages are of those energies' mean size. r²SCAN+rVV10 makes the clean slab a stronger magnet than rev-vdW-DF2 does (0.81 μB an atom against 0.65), and can stand apart on it: counted from CH₄ and H₂, it puts a C atom 0.48 eV higher, against at most 0.13 on the pure metals without spin.", "method": "Plane-wave PAW DFT. rev-vdW-DF2 made the structures and vibrations, from starts that learned potentials proposed, and r²SCAN+rVV10, optB88-vdW and RPBE are single points on those structures. optB88-vdW is close kin to rev-vdW-DF2, so their agreement shows little, and RPBE has no dispersion, so it binds large fragments too weakly. A star marks what is adsorbed. Each fragment is alone in its cell on a clean face, where a film that grows is crowded and rough. Energies are electronic, with no zero-point energy unless they say so. The slab is Ni100, with its lowest 50 atoms held, in a cell of 1.32 nm² by 25 Å, with a dipole correction. Its k-mesh is 2×2 shifted for structures and 2×2 shifted for energies, which are extrapolated from a Gaussian smearing of 0.2 eV. Each energy had a search for lower electronic states. rev-vdW-DF2's also tested for a magnet, and the other methods have spin only where it found one. Free molecules and solids were relaxed in rev-vdW-DF2 too, in cells and meshes of their own, and each method has one cutoff for them and the slab. Atoms count as bonded within 1.22 times the sum of their covalent radii plus 0.1 Å, and hollows of different stacking aren't told apart. Wavenumbers are with the slab held still, so by the reduced mass the stretch of a bond to one of its atoms is too low, by up to about half where that atom is much the lighter.", "search": "The learned potential PET-MAD relaxed 112 starts, which were made by docking it at random sites. It then tried 96 changes to the lowest. Another learned potential relaxed 144 more starts. DFT relaxed 4 of the proposed structures.", "known_errors": ["Against 9 binding energies of H, O and small molecules on Ru, Rh and Ir, derived from measurements, the mean absolute error was 0.33 eV (29% of the mean size) in rev-vdW-DF2, 0.49 (43%) in r²SCAN+rVV10, 0.33 (29%) in optB88-vdW and 0.29 (25%) in RPBE. In rev-vdW-DF2, all of them were too strong. RPBE's error is mostly that of NH₃ and two alkanes, which it binds too weakly or not at all. In rev-vdW-DF2, 7 differences between them of over 0.2 eV (0.61 on average) were 25% off, and 100% had the right sign. So rev-vdW-DF2 missed our pass mark (0.2 eV and 25%, with differences under 50% off and 85% right in sign). Trends between faces are barely tested. No measured case had a halogen, a precursor or a large ligand, or was on Mo or a compound.", "In all 26 whole reactions that were checked against tabulated enthalpies (of metal halides, carbonyls and RuO₄), all four methods put the way from the gaseous precursor to the film too far uphill, by a mean 1.6 to 1.9 eV a molecule (47% to 57% of the mean size). Their spread doesn't show this error, and how it's shared among the steps is unknown.", "A random 75 early fragments were searched again, about three times as hard and from another seed. In rev-vdW-DF2 that found a state over 0.1 eV lower (3% of a mean formation energy) in 6 of them, by at most 0.8 eV. The larger ones among them had had about 50 to 65 starts on PET-MAD, where later ones have 112."], "first_starts_that_became_something_else_on_PET-MAD": {"Ni(tmeda)* + O*": 27}, "formation_energy_eV": {"reaction": "Ni(solid) + 6 CH4(g) + 2 NH3(g) + H2O(g) → NiO(tmeda)* + 8 H2(g)", "rev-vdW-DF2": 4.27, "r²SCAN+rVV10": 4.67, "optB88-vdW": 3.99, "RPBE": 7.61, "range": "3.62 eV, 70% of their mean size (0.68 eV without RPBE)", "signs": "agree"}, "in_rev-vdW-DF2": {"bonded": "Ni to 3 Ni; O to 3 Ni", "bonds_to_the_slab_Å": {"Ni1–Ni(s)": [2.48, 2.6, 2.68], "O26–Ni(s)": [1.87, 1.88, 1.91]}, "own_bonds_Å": {"Ni1–N6": 2.09, "C2–N6": 1.48, "N6–C7": 1.48, "N6–C11": 1.48, "C11–C14": 1.51, "Ni1–N17": 2.0, "C14–N17": 1.49, "N17–C18": 1.49, "N17–C22": 1.49, "Ni1–O26": 1.83}, "bader_charge_e": -0.17, "bader_charges_e": {"Ni1": 0.57, "C2": 0.3, "N6": -0.93, "C7": 0.3, "C11": 0.32, "C14": 0.3, "N17": -0.92, "C18": 0.28, "C22": 0.28, "O26": -0.96}, "work_function_eV": {"clean": 5.34, "with_it": 3.35}, "d_band_centre_of_the_bonded_atoms_when_clean_eV": -1.46, "moment_of_the_cell_μB": {"clean": 64.57, "with_it": 64.05}, "largest_move_of_a_slab_atom_Å": 0.1, "wavenumbers_cm-1": "40 47 61 76 104 112 125 174 196 221 241 246 259 267 277 283 292 363 380 391 428 438 443 455 491 550 582 756 786 916 937 970 987 996 1025 1042 1073 1078 1103 1141 1165 1191 1205 1232 1262 1263 1329 1363 1375 1386 1402 1409 1412 1415 1420 1426 1429 1436 1443 1445 1453 1456 2881 2887 2888 2891 2899 2914 2948 2961 2984 2993 3003 3008 3027 3032 3035 3046", "structure_Å": "Ni1 0.00 0.00 2.17; C2 -0.69 -2.05 4.11; H3 -0.50 -2.67 5.00; H4 -0.87 -2.70 3.24; H5 -1.59 -1.44 4.27; N6 0.47 -1.19 3.83; C7 1.66 -2.03 3.59; H8 1.46 -2.73 2.77; H9 1.92 -2.60 4.50; H10 2.51 -1.40 3.30; C11 0.72 -0.23 4.92; H12 1.76 0.10 4.86; H13 0.58 -0.71 5.91; C14 -0.22 0.95 4.76; H15 -0.04 1.71 5.54; H16 -1.27 0.63 4.85; N17 -0.06 1.57 3.41; C18 1.20 2.35 3.36; H19 2.08 1.69 3.44; H20 1.26 2.87 2.39; H21 1.22 3.10 4.18; C22 -1.19 2.51 3.22; H23 -1.23 3.23 4.06; H24 -1.05 3.06 2.28; H25 -2.14 1.95 3.16; O26 -0.11 -1.54 1.20; Ni(s) 1.19 -0.87 0.03; Ni(s) -0.12 1.29 0.05; Ni(s) -1.42 -0.86 0.07; Ni(s) -0.12 -3.08 0.07"}, "run_times": ["a search for a fragment's poses with the learned potential PET-MAD (126 atoms): 1,388 s on 16 vCPUs (AMD EPYC).", "relaxations with a learned potential, and not DFT (126 atoms): 60 s on one shared H100.", "rev-vdW-DF2 relaxation of a slab, 5 runs (100 to 126 atoms): 535 to 1,481 s each on 16 vCPUs (AMD EPYC, Intel Xeon).", "rev-vdW-DF2 single point on a slab, with a search for lower electronic states, 3 runs (100 to 126 atoms): 339 to 577 s each on 16 vCPUs (AMD EPYC, Intel Xeon).", "r²SCAN+rVV10 single point on a slab, with a search for lower electronic states, 2 runs (100 to 126 atoms): 576 to 732 s each on 16 vCPUs (AMD EPYC, Intel Xeon).", "optB88-vdW single point on a slab, with a search for lower electronic states, 2 runs (100 to 126 atoms): 526 to 784 s each on 16 vCPUs (Intel Xeon).", "RPBE single point on a slab, with a search for lower electronic states, 2 runs (100 to 126 atoms): 389 to 2,279 s each on 16 vCPUs (Intel Xeon).", "rev-vdW-DF2 force constants of an adsorbate by finite differences in the DFT code, 5 runs (126 atoms): 1,487 to 2,755 s each on 16 vCPUs (AMD EPYC, Intel Xeon)."]}